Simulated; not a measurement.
{"formula": "In2Ga3", "space_group": "Fdd2", "property": "electric field gradients and quadrupole couplings", "method": {"name": "r²SCAN", "program": "dft", "known_error": "In our tests on 74 crystals, 83 quadrupole couplings of various elements lay typically 10% from the measured ones, and within 25% four times in five, though small ones can be far off."}, "notes": ["The gradients are for atoms at rest. Vzz is the tensor's principal value of largest size. A coupling is the size of eQVzz/h, for the isotope's tabulated quadrupole moment Q (Stone, IAEA, INDC(NDS)-0833, 2021). A site's number counts its element's sites in the structure's order.", "Spin–orbit coupling is left out, which can move the gradients at and beside In. In our tests it moved some heavy elements' by next to nothing, and Bi's in Bi₂Se₃ by over half."], "caution": "Some of these results are doubtful; see the notes after them.", "values": {"sites": {"In": {"Vzz_1e21_V_per_m2": 4.54, "asymmetry": 0.72, "isotope": "115In", "quadrupole_coupling_size_MHz": 84.8, "highest_NQR_line_MHz": 13.5}, "Ga1": {"Vzz_1e21_V_per_m2": -4.1, "asymmetry": 0.06, "Vzz_axis": "along c", "isotope": "69Ga", "quadrupole_coupling_size_MHz": 17.0, "highest_NQR_line_MHz": 8.49}, "Ga2": {"Vzz_1e21_V_per_m2": 2.39, "asymmetry": 0.63, "Vzz_axis": "at 68° to its shortest bond (to Ga)", "isotope": "69Ga", "quadrupole_coupling_size_MHz": 9.88, "highest_NQR_line_MHz": 5.26}}}, "structure": {"cell": {"a": 8.703, "b": 15.733, "c": 6.363}, "sites": [["In", "16b", 0.0719, 0.2038, 0], ["Ga", "8a", 0, 0, 0.1224], ["Ga", "16b", 0.0154, 0.1148, 0.4342]], "relaxed_in": "r²SCAN", "starting_structure": "a calculated one from the Alexandria database"}, "ground_state": {"method": "r²SCAN", "program": "dft", "energy_above_hull_meV_per_atom": 74, "magnetic_order": "none"}, "notes_on_the_results": {"notes": ["By Löwdin's projections, Ga1's p orbital along the axis of Vzz holds 0.72 electrons, and the two across it 0.63 each on average; Ga2's p orbital along the axis of Vzz holds 0.62 electrons, and the two across it 0.66 each on average. These counts move charge from anions to cations, so they compare only between sites with like neighbours, and to about 0.03 electron. In our tests an imbalance of under 0.2 electron followed the gradient poorly.", "At In, a coarser mesh of k-points may change the gradient by up to a quarter, or by 0.04 × 10²¹ V/m² where it is small.", "The remaining notes are on the crystal's structure and ground state.", "The crystal's relaxation moved far from the starting structure."]}, "run_times": {"this_property": ["r²SCAN single point with electric field gradients, 2 runs (10 atoms): 28 s (800 k-points) and 85 s (2,025 k-points) on 16 vCPUs (Intel Xeon).", "r²SCAN single point (10 atoms, 384 k-points): 45 s on 4 vCPUs (AMD EPYC).", "Together these used 33 vCPU-minutes."]}}